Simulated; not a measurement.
{"film": "amorphous In–Ga–Zn oxide (In:Ga:Zn = 1:3:6)", "defect": "one F in place of an O", "series": "F atoms in place of O in amorphous In–Ga–Zn oxide (In:Ga:Zn = 1:3:6), from site to site", "method": "Plane-wave PAW DFT in our DFT code, at the one k-point (¼, ¼, ¼) and at the film's own fixed lattice. r²SCAN found the structures, with the middle of a smooth cutoff at 330 eV in the searches and then at 540 eV. HSE06, DD-PBE0 and HISS are single points at those structures, at 510 eV. DD-PBE0 has 1/ε∞ = 0.288 of exact exchange, by the film's calculated ε∞, and HISS is a double range-separated hybrid. An even number of electrons was relaxed without spin, and then tested for a lower magnetic state in r²SCAN, but not in the hybrids. \"HSE06, relaxed\" is no single point, but has each structure converged again in HSE06. At each charge DFT relaxed starting structures about the site. Where a first round of those gave a form of the wanted sort, with an even number of electrons, a learned potential proposed more. The lowest form of that sort was taken, which needn't be the lowest in the cell. Where hops were searched, it then settled, step by step, into any lower minimum that it reaches with its charge kept, either over less than 0.2 eV or, if that minimum is no hop away, by a way no higher than its lowest hop. The film wasn't annealed about it. At +1 it's the ion F⁻ at the chosen O's site, or within 2.5 Å of it. At −1, r²SCAN searched for a form that traps two further electrons on metals, of which one lies within 4.2 Å of that site or of the ion. Where there is none, or the level (+1/−1) lies over the conduction edge, it's a shallow donor as far as this search shows, and any such trap is at most metastable. Its starts had the ion at or beside its site, so that form and level are for an ion that has had no time to diffuse away. Parting into a neutral vacancy and a distant ion is often lower, and is estimated apart, where both were calculated. That adds the vacancy's formation energy to that of the added ion that is its cell's lowest in r²SCAN, with no interaction or barrier. Charge 0 wasn't searched, since all three traps of one electron that we tested gave it to the band in a larger cell. A formation energy has the Fermi level at the same method's conduction edge, counts F from ½F₂ and O from ½O₂ at rest, and has Kumagai and Oba's correction for a charge's images. A level (q/q′) is the Fermi level at which those charges' lowest forms tie. Unless they say otherwise, levels are counted from the same method's conduction edge in the perfect cell, with its atoms at rest, so a positive one is in the band. The valence edge is that cell's highest filled level, and a level under it means that the holes would rather be in the band. Two charges' forms may lie at different places, and what is calculated from both then includes the energy of that move. The edges are from a 2×2×2 mesh through Γ. Electrons that spread over more than a quarter of the atoms are the band's, and give no value. Atoms' charges and spins, lengths and harmonic wavenumbers are r²SCAN's, the last with all but the defect's own atoms held. A free energy adds the ideal gases, those atoms' modes and an O₂'s spin states, less the chosen O's three modes for each O of the film that those atoms include or replace, and no other change in the film's vibrations or edges. To see whether the glass itself had relaxed, each of r²SCAN's forms was undone and relaxed, which can miss a gain. A form one hop away wasn't, and may include one. It's the end of a hop that was recorded, and others may end lower. In, Ga and Zn count as bonded to O, F or N within 2.65, 2.35 and 2.5 Å, and to Cl within 0.35 more. Two anions are bonded within 2.1 Å, or 2.3 with Cl. A metal's count of O leaves out an added O₂. Its bond to O is broken or made if it passes that length by 0.15 Å on both sides. Coordinates are in Å from the middle of the defect's anions, or from the O that has most of a lone hole, as are a form's distances to the chosen site and to other forms. The film's change leaves out any atom that is added or taken out, with its bonds.", "film's_making": "The film is modelled by 8 cubic, periodic and stoichiometric cells of 154 atoms, with no surface and no hydrogen of their own. A learned potential cooled each from a melt, at 10 K/ps from 1,900 to 700 K, at no pressure. r²SCAN relaxed the cells to zero pressure, though a cube keeps a shear stress of about 1 GPa, and aged them: it put a vacancy (neutral, and +2) or a proton at each O, or a hydride beside each metal atom, relaxed, undid that and relaxed again, and kept any form that was over 0.04 eV lower with no O–O or metal–metal bond. A wider search can still find lower ones. A sputtered or ALD film isn't made so, and its structure may differ.", "known_errors": "At 30 sites of ten such defects in three compositions, r²SCAN's search was repeated with up to twice the starts and other random shakes. Of their 55 forms, 51 kept their energy within 0.05 eV. The other four differed by 0.3 to 0.5 eV (20 to 35% of r²SCAN's mean gap), two each way, so a search can miss a lower form. The two that fell were among the five traps beside F or Cl, so the level (+1/−1) may well be too high, there by 0.15 eV. In cells four times as large, relaxed again in r²SCAN at the lower cutoff and with no new search, 55 formation energies moved by 0.13 eV, and 39 levels by 0.12 (root mean squares; both about 9% of that gap). Those of charged added O, of two holes and of two trapped electrons moved by up to 0.5. At the same structures, 16 r²SCAN levels differed in VASP by 0.04 eV, and 47 formation energies by 0.08 (root mean squares; 3 and 6% of that gap). From each method's conduction edge, 27 two-electron levels of added O, and of N, F or Cl in an O's place, lay on average 0.60 eV higher in r²SCAN than in the RPA with G₀W₀'s edge, and 0.42 higher in HSE06 (20 and 14% of G₀W₀'s gap). DD-PBE0's and HISS's differed from the RPA's by 2 and 4% of it (root mean squares).", "lab_check": "No energy or level of this defect in an amorphous film was compared with a measurement, so those and their trends with composition are unchecked. In crystals, the enthalpies of making ZnF₂ and GaF₃ from their metals' oxides and F₂, with O₂ given off, were compared with measured ones, at 298 K and with r²SCAN's harmonic modes. HSE06's were 2.5% off (0.05 eV for each F; a root mean square), within our bar of 0.2 eV, r²SCAN's and DD-PBE0's 3%, and HISS's 6%. In crystalline In₂O₃ and ZnO, r²SCAN's search found no form that traps further electrons. That agrees with measured films of In₂O₃ and (Mg,Zn)O, in which F is a shallow donor, though most of their F gives no carrier. HSE06's gap of amorphous InGaZnO₄ is 21% under measured ones, and DD-PBE0's and HISS's are 8 to 9% over.", "cell": {"atoms": "In7 Ga21 Zn42 O84", "side_Å": 12.53, "film's_density_g/cm³": 5.44}, "site": "cell 1, site 139 (InGaZn), an O that was chosen at random, apart from its cell's others", "that_O_in_the_perfect_film": {"its_metals_(and_how_many_O_each_has)": "Ga at 1.83 Å (4 O), Zn at 2.04 Å (4 O), In at 2.13 Å (5 O)", "Bader_charge_e": -1.27, "electron's_potential_energy_over_the_mean_at_O_eV": 0.09, "atoms_within_3.5_Å_of_it_xyz": "O 0.00 0.00 0.00; Ga 1.73 0.55 0.22; Zn -0.56 -1.95 -0.11; In -1.74 0.43 1.16; O 0.63 -2.52 1.28; O -1.91 1.14 -1.96; O 1.92 1.16 2.00; O -2.39 -1.66 0.90; O 3.12 -0.52 -0.33; O -0.99 -0.32 3.01; Zn 0.25 1.17 3.15; O 2.56 2.17 -0.40; O -1.38 2.35 2.09"}, "cell's_gap_eV": {"r²SCAN": 1.19, "HSE06": 2.36, "DD-PBE0": 3.43, "HISS": 3.23, "HSE06, relaxed": 2.4}, "calculated_static_permittivity_in_the_correction": 11.7, "charges": [{"charge": "+1", "starting_structures": "26", "it_is": "a fluoride ion", "its_anions": [{"atom": "F", "its_metals_(and_how_many_O_each_has)": "Ga at 1.89 Å (3 O), In at 2.27 Å (4 O)", "Bader_charge_e": -0.78}], "from_the_chosen_site_Å": 0.41, "film's_change": {"furthest_move": "Zn by 0.64 Å", "move_over_0.5_Å": "1 Zn", "bonds_broken": "1 Zn–O", "bonds_made": "1 Zn–O"}, "atoms_within_3.5_Å_xyz": "F 0.00 0.00 0.00; Ga 1.81 0.48 0.19; In -1.99 0.05 1.11; O 1.80 0.83 1.97; Zn -0.86 -2.69 -0.12; O -1.99 0.66 -1.97; O 0.55 -2.80 1.07; O 2.97 -0.76 -0.46; Zn 0.13 0.79 3.02; O -1.12 -0.69 2.87; O -1.56 1.98 1.92; O -2.50 -2.02 0.78; O 0.30 1.75 -2.82; O 2.59 2.05 -0.45; Ga -1.25 2.41 -2.01; O -0.65 3.33 -0.52", "its_own_atoms'_wavenumbers_cm⁻¹": [408, 221, 165], "formation_energy_eV": {"r²SCAN": -0.81, "HSE06": -0.56, "DD-PBE0": -0.14, "HISS": -0.29, "HSE06, relaxed": -0.53}, "of_which_the_images'_correction_in_r²SCAN_eV": 0.12, "to_add_for_a_free_energy_eV": {"against": "1 bar of F₂ and 0.2 bar of O₂", "100 °C": -0.07, "250 °C": -0.1, "400 °C": -0.13}}, {"charge": "−1", "starting_structures": "39, of which 19 shared their charge with a band, or had no bond to hold it", "it_is": "a fluoride ion, with two electrons trapped near it", "its_anions": [{"atom": "F", "its_metals_(and_how_many_O_each_has)": "Ga at 1.80 Å (3 O)", "Bader_charge_e": -0.8}], "trapped_electrons": {"of_the_highest_filled_level": "In with 4 O has 26% (and gains 0.77 e), Zn with 3 O has 11% (and gains 0.22 e)", "closest_of_those_metals": "In–Zn at 2.64 Å, against 2.94 in the perfect film"}, "from_the_chosen_site_Å": 1.53, "film's_change": {"furthest_move": "Zn by 0.72 Å", "move_over_0.5_Å": "1 Zn", "bonds_broken": "1 Zn–O", "bonds_made": "2 Zn–O"}, "atoms_within_3.5_Å_xyz": "F 0.00 0.00 0.00; Ga 1.17 0.33 1.33; In -1.41 0.12 -2.29; O 2.47 -0.86 0.85; O -0.61 2.06 -1.80; O 1.95 1.97 0.81; O -2.74 0.73 -0.79; Zn 0.84 2.77 -0.68; O -1.00 -1.89 -2.22; Zn -1.62 -2.44 1.14; In -2.53 -0.15 2.08; O 0.91 0.53 3.11; Ga -2.06 2.48 -0.71; Ga 3.03 -1.27 -0.88", "its_own_atoms'_wavenumbers_cm⁻¹": [510, 162, 125], "trapped_electrons'_Kohn–Sham_level_from_the_conduction_edge_eV": {"r²SCAN": 0.1, "HSE06": -0.34, "DD-PBE0": -1.2, "HISS": -0.64, "HSE06, relaxed": -0.54}, "formation_energy_eV": {"r²SCAN": 0.51, "HSE06": 0.31, "DD-PBE0": -0.1, "HISS": 0.16, "HSE06, relaxed": 0.26}, "of_which_the_images'_correction_in_r²SCAN_eV": 0.11, "to_add_for_a_free_energy_eV": {"against": "1 bar of F₂ and 0.2 bar of O₂", "100 °C": -0.08}}], "between_the_charges'_forms_in_r²SCAN_Å": {"+1 and −1": 1.5}, "levels_from_the_conduction_edge_eV": {"(+1/−1)": {"r²SCAN": 0.66, "HSE06": 0.44, "DD-PBE0": 0.02, "HISS": 0.23, "HSE06, relaxed": 0.39}}, "stablest_of_these_charges_at_the_conduction_edge,_before_any_hop": {"r²SCAN": "+1", "HSE06": "+1", "DD-PBE0": "+1", "HISS": "+1", "HSE06, relaxed": "+1"}, "those_methods_agree_on_it": true, "formation_energy_of_this_site's_bare_vacancy,_before_any_settling_elsewhere,_by_charge_eV": {"+2": {"r²SCAN": 3.58, "HSE06": 3.8, "DD-PBE0": 4.7, "HISS": 4.6, "HSE06, relaxed": 3.85}, "0": {"r²SCAN": 3.96, "HSE06": 3.84, "DD-PBE0": 3.92, "HISS": 4.27, "HSE06, relaxed": 3.83}}, "energy_of_filling_it_from_½F₂,_with_electrons_at_the_conduction_edge_eV": {"from charge 0 to +1": {"r²SCAN": -4.77, "HSE06": -4.39, "DD-PBE0": -4.06, "HISS": -4.57, "HSE06, relaxed": -4.36}, "from charge +2 to +1": {"r²SCAN": -4.39, "HSE06": -4.36, "DD-PBE0": -4.84, "HISS": -4.89, "HSE06, relaxed": -4.37}}, "if_it_parts_into_that_vacancy_and_a_distant_ion": {"added_ions_compared_in_this_cell": 2, "formation_energy_of_the_lowest_at_−1_eV": {"r²SCAN": -4.24, "HSE06": -4.24, "DD-PBE0": -4.76, "HISS": -4.91, "HSE06, relaxed": -4.27}, "its_sum_with_the_neutral_vacancy's_eV": {"r²SCAN": -0.29, "HSE06": -0.41, "DD-PBE0": -0.84, "HISS": -0.64, "HSE06, relaxed": -0.43}, "that_sum_over_the_searched_form_at_−1_eV": {"r²SCAN": -0.8, "HSE06": -0.72, "DD-PBE0": -0.74, "HISS": -0.8, "HSE06, relaxed": -0.69}, "level_(+1/−1)_with_that_sum,_from_the_conduction_edge_eV": {"r²SCAN": 0.26, "HSE06": 0.07, "DD-PBE0": -0.35, "HISS": -0.17, "HSE06, relaxed": 0.05}}, "notes": ["At charge −1, in r²SCAN, the highest filled level lies over the conduction edge or within 0.3 eV of it, so in a larger cell the band may take its electrons.", "In r²SCAN, HSE06, DD-PBE0, HISS and relaxed HSE06 it's a shallow donor here, unless the ion can leave its site behind, and this form at −1 is at most metastable."], "note_on_the_runs": "A run of rough relaxations has up to four, with the time of all and the steps of the longest.", "run_times": ["rough r²SCAN relaxations of a search, in our DFT code, 22 runs (154 atoms): 73 to 2,823 s each on 4 vCPUs (AMD EPYC, Intel Xeon).", "relaxations with a learned potential, and not DFT (154 atoms): 6 s on one shared H100.", "r²SCAN relaxation and single point, in our DFT code, 2 runs (154 atoms): 181 to 299 s each on 8 vCPUs (AMD EPYC, Intel Xeon).", "single points in HSE06, DD-PBE0, HISS, with the search for lower states, in our DFT code, 2 runs (154 atoms): 54 to 62 s each on one H100.", "HSE06 relaxation and single point, in our DFT code, 2 runs (154 atoms): 28 to 37 s each on one H100.", "r²SCAN force constants by finite differences, in our DFT code, 3 runs (154 atoms): 139 to 183 s each on 8 vCPUs (AMD EPYC, Intel Xeon).", "the molecule F₂ in each method, with its modes, in our DFT code (2 atoms): 238 s on 8 vCPUs (AMD EPYC 9755).", "the molecule O₂ in each method, in our DFT code (2 atoms): 270 s on 8 vCPUs (AMD EPYC).", "rough r²SCAN relaxations of a search, in our DFT code (154 atoms): 11 s on one H200.", "r²SCAN relaxation and single point, in our DFT code (154 atoms): 17 s on one H200.", "single points in HSE06, DD-PBE0, HISS, with the search for lower states, in our DFT code (154 atoms): 40 s on one H200.", "HSE06 relaxation and single point, in our DFT code (154 atoms): 32 s on one H200.", "single points in r²SCAN, HSE06, DD-PBE0, HISS, with the search for lower states, in our DFT code (154 atoms): 99 s on one H200.", "single points in HSE06, with the search for lower states, in our DFT code (154 atoms): 35 s on one H200."]}